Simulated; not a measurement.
{"formula": "Ca8Pd2Cu", "space_group": "Cm", "property": "plasma frequency and Fermi velocity", "method": {"name": "r²SCAN", "program": "The DFT code and BoltzTraP2 26.3.1", "known_error": "In our tests on 28 metals, its plasma frequencies missed the measured ones by 13% in the median and were mostly too high, most of all in the magnets Fe and FeSn, at 1.7 and 2.6 times the measured."}, "notes": ["BoltzTraP2 interpolated the bands from 1412 irreducible k-points. The sums over the Fermi surface are at 300 K, without spin–orbit coupling. The plasma frequency is Drude's, unscreened. All electrons are taken to have one mean free path λ, which isn't calculated. Correlations that make electrons heavier are left out."], "values": {"plasma_frequency_eV": 2.57, "rms_fermi_velocity_1e5_m_per_s": 3.52, "resistivity_times_mean_free_path_1e-16_ohm_m2": 28.1, "lowest_plasma_frequency_eV": 2.51, "highest_plasma_frequency_eV": 2.6, "resistivity_times_mean_free_path_along_best_axis_1e-16_ohm_m2": 27.3, "resistivity_times_mean_free_path_along_worst_axis_1e-16_ohm_m2": 28.6}, "structure": {"cell": {"a": 8.804, "b": 13.093, "c": 6.279, "beta": 107.58}, "sites": [["Ca", "2a", 0, 0, 0], ["Ca", "2a", 0.2735, 0, 0.6143], ["Ca", "4b", 0.1316, 0.2827, 0.7985], ["Ca", "4b", 0.3412, 0.3677, 0.3916], ["Ca", "4b", 0.4292, 0.1337, 0.1961], ["Pd", "4b", 0.1403, 0.1866, 0.313], ["Cu", "2a", 0.6343, 0, 0.9915]], "relaxed_in": "r²SCAN", "starting_structure": "a calculated one from the Alexandria database"}, "ground_state": {"method": "r²SCAN", "program": "dft", "energy_above_hull_meV_per_atom": 88, "magnetic_order": "none"}, "notes_on_the_results": {"notes": ["The plasma frequency is 2.60 eV along b, 2.59 at 7° from the normal to the bc plane and 2.51 at 7° from c, with a root mean square of 2.57. On their own k-mesh, these sums have 0.64 states per eV and atom at the Fermi level.", "The resistivity times λ is 27.3 × 10⁻¹⁶ Ω m² at 3° from [101], 28.4 at 16° from [10−1] and 28.6 along b, with a harmonic mean of 28.1."]}, "run_times": {"this_property": ["r²SCAN single point with band energies, 8 runs (11 atoms, 135 k-points): from 15 s (bands at 69 k-points) to 94 s (bands at 492 k-points) on 16 vCPUs, summing to 4.8 min.", "BoltzTraP2, band interpolation and Boltzmann transport, 4 runs (11 atoms): from 3 s (7 bands, 69 irreducible k-points) to 12 s (8 bands, 1,412 irreducible k-points) on 4 vCPUs (AMD EPYC), summing to 23 s.", "Together these used 78 vCPU-minutes."]}}